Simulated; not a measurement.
{"formula": "UTc2Cu", "space_group": "P4/mmm", "property": "plasma frequency and Fermi velocity", "method": {"name": "r²SCAN", "program": "The DFT code and BoltzTraP2 26.3.1", "known_error": "In our tests on 28 metals, its plasma frequencies missed the measured ones by 13% in the median and were mostly too high, most of all in the magnets Fe and FeSn, at 1.7 and 2.6 times the measured."}, "notes": ["BoltzTraP2 interpolated the bands from 294 irreducible k-points. The sums over the Fermi surface are at 300 K, without spin–orbit coupling. The plasma frequency is Drude's, unscreened. All electrons are taken to have one mean free path λ, which isn't calculated. Correlations that make electrons heavier are left out.", "In reality an actinide's 5f bands are much changed by spin–orbit coupling and by correlation, which are left out, so these figures are only a rough guide wherever those bands reach the Fermi level.", "The remaining notes are on the crystal's structure and ground state.", "DFT can miss strong correlation in the 5f bands of uranium, so the real states at the Fermi level may be quite different."], "values": {"plasma_frequency_eV": 6.04, "rms_fermi_velocity_1e5_m_per_s": 5.24, "resistivity_times_mean_free_path_1e-16_ohm_m2": 7.42, "lowest_plasma_frequency_eV": 5.28, "highest_plasma_frequency_eV": 6.38, "resistivity_times_mean_free_path_along_best_axis_1e-16_ohm_m2": 6.33, "resistivity_times_mean_free_path_along_worst_axis_1e-16_ohm_m2": 11.3}, "structure": {"cell": {"a": 4.144, "c": 3.589}, "sites": [["U", "1a", 0, 0, 0], ["Tc", "2e", 0, 0.5, 0.5], ["Cu", "1c", 0.5, 0.5, 0]], "relaxed_in": "r²SCAN", "starting_structure": "a calculated one from the Open Quantum Materials Database"}, "ground_state": {"method": "r²SCAN", "program": "dft", "energy_above_hull_meV_per_atom": 9, "magnetic_order": "none"}, "notes_on_the_results": {"notes": ["The plasma frequency is 6.38 eV in the ab plane and 5.28 along c, with a root mean square of 6.04. On their own k-mesh, these sums have 0.78 states per eV and atom at the Fermi level.", "The resistivity times λ is 6.33 × 10⁻¹⁶ Ω m² in the ab plane and 11.3 along c, with a harmonic mean of 7.42."]}, "run_times": {"this_property": ["r²SCAN single point with band energies, 3 runs (4 atoms, 686 k-points): from 6 s (bands at 125 k-points) to 9 s (bands at 320 k-points) on 4 vCPUs (AMD EPYC), summing to 23 s.", "BoltzTraP2, band interpolation and Boltzmann transport, 2 runs (4 atoms, 5 bands): 5 s (125 irreducible k-points) and 6 s (294 irreducible k-points) on 4 vCPUs (AMD EPYC).", "Together these used 2.3 vCPU-minutes."]}}